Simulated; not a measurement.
{"formula": "Ba3Ag4Sn8", "space_group": "C2/m", "property": "relaxed structure and formation energy", "method": {"name": "r²SCAN", "program": "dft", "known_error": "On alloys and other crystals with few anions or none in our tests, it missed measured formation enthalpies by 0.05 eV per atom and volumes by 1.5% on average. Its competing phases and elements may have used any of our builds. Put on one zero, their energies agreed within 0.13 meV per atom in nine of ten, but about one magnetic run in fifty ended in another state."}, "notes": ["A learned potential took the relaxation's first steps, and DFT finished it. No distortion of lower symmetry was looked for, except any that an order of spins or orbitals brings, so the crystal may be unstable against one.", "The values with spin–orbit coupling rest on a further run, with no atom moved. All the others leave it out.", "The hull is built from a list of measured and predicted phases of these elements, in the same method. Most of those were relaxed by a learned potential and then loosely by DFT, which in a few left the potential's cell as it was.", "In our tests the cohesive energies of 22 transition metals missed by 0.4 eV per atom on average, and a compound carries its elements' errors in proportion.", "The states at the Fermi level are averaged over about 0.1 eV.", "A label such as Ba1 counts that element's sites, in the structure's order.", "The formation energy is relative to bcc Ba, fcc Ag and grey Sn.", "Our list of phases has no other structure of this formula, so none was compared.", "r²SCAN puts grey tin, the reference for Sn, about 0.1 eV per atom too far below white tin, the metal (against the real difference in Mehl et al., arXiv:2010.07168). So a metal's formation energy can be about 0.1 eV too high for each Sn atom, as our fit to measured intermetallics also finds, with a wide scatter. That changes its energy above the hull only where elemental Sn is a competing phase."], "structure": {"cell": {"a": 18.37, "b": 6.947, "c": 6.748, "beta": 99.13}, "sites": [["Ba", "2a", 0, 0, 0], ["Ba", "4i", 0.3292, 0, 0.6681], ["Ag", "4h", 0, 0.2105, 0.5], ["Ag", "4i", 0.2097, 0, 0.1628], ["Sn", "4i", 0.1301, 0, 0.4752], ["Sn", "4i", 0.4752, 0, 0.1984], ["Sn", "8j", 0.1622, 0.2578, 0.8321]], "relaxed_in": "r²SCAN", "before_relaxation": {"source": "a guess, made by putting other elements into another crystal's structure, and relaxing or resizing it with learned potentials", "space_group": "C2/m", "cell": {"a": 18.414, "b": 6.955, "c": 6.735, "beta": 98.25}, "sites": [["Ba", "2a", 0, 0, 0], ["Ba", "4i", 0.3283, 0, 0.6637], ["Ag", "4h", 0, 0.2119, 0.5], ["Ag", "4i", 0.2117, 0, 0.1626], ["Sn", "4i", 0.1299, 0, 0.4802], ["Sn", "4i", 0.4757, 0, 0.1983], ["Sn", "8j", 0.1619, 0.2584, 0.8359]]}}, "values": {"formation_energy_eV_per_atom": -0.44, "energy_above_hull_meV_per_atom": 0, "cohesive_energy_eV_per_atom": 3.35, "band_gap_eV": 0.0, "states_at_fermi_level_per_eV_per_atom": 0.28, "unenhanced_sommerfeld_coefficient_mJ_per_K2_per_mol_of_atoms": 0.66, "density_g_per_cm3": 7.0, "volume_Å3_per_atom": 28.34, "magnetic_order": "none", "formation_energy_with_spin_orbit_eV_per_atom": -0.44, "band_gap_with_spin_orbit_eV": 0.0, "states_at_fermi_level_with_spin_orbit_per_eV_per_atom": 0.28, "dimensions_of_bonding": 3, "is_polar": false, "nearest_neighbours_Å": {"Ag–Sn": 2.75, "Ba–Sn": 3.56, "Ba–Ag": 3.68}, "neighbours": {"Ba1": "6 Ag (4 at 3.68 and 2 at 3.83 Å) and 10 Sn (2 at 3.68, 4 at 3.78 and 4 at 3.80 Å)", "Ba2": "10 Sn at 3.56 to 3.86 Å and 5 Ag (1 at 3.75, 2 at 3.76 and 2 at 4.04 Å) [1 more Sn at 4.12 Å]", "Ag1": "6 Sn (2 at 2.83, 2 at 2.85 and 2 at 3.45 Å), 1 Ag at 2.92 Å and 4 Ba (2 at 3.68 and 2 at 4.04 Å) [1 more Ag at 4.02 Å]", "Ag2": "5 Sn (1 at 2.75 and 4 at 2.89 Å) and 4 Ba (1 at 3.75, 2 at 3.76 and 1 at 3.83 Å)", "Sn1": "3 Ag (1 at 2.75 and 2 at 2.83 Å), 2 Sn at 2.98 Å and 4 Ba (2 at 3.68 and 2 at 3.71 Å)", "Sn2": "2 Ag at 2.85 Å, 3 Sn (1 at 2.96 and 2 at 3.01 Å) and 3 Ba (1 at 3.56 and 2 at 3.78 Å) [1 more Ba at 4.12 Å]", "Sn3": "3 Ag (2 at 2.89 and 1 at 3.45 Å), 5 Sn at 2.98 to 3.64 Å and 4 Ba (1 at 3.75, 2 at 3.80 and 1 at 3.86 Å)"}, "lowest_mixture_of_other_formulas": [{"formula": "Ba2Ag3Sn5", "space_group": "Ibam", "share_of_atoms": 0.667, "formation_energy_eV_per_atom": -0.437, "structure_is_from": "Alexandria"}, {"formula": "BaAgSn3", "space_group": "I4mm", "share_of_atoms": 0.333, "formation_energy_eV_per_atom": -0.442, "structure_is_by_analogy": true}], "energy_above_that_mixture_meV_per_atom": -1}, "notes_on_the_results": {"notes": ["The relaxed crystal is itself among the listed phases, one built by analogy with a form of Li₄Ba₃Sn₈.", "No moments survive from a start with parallel spins.", "Its electrons could fill whole bands, but these overlap the next by at least 1.05 eV."]}, "run_times": {"relaxation_and_ground_state": ["The learned potential PET-MAD, first guess at the structure, which DFT may not use (15 atoms): 9 s on 4 vCPUs (AMD EPYC).", "r²SCAN single point, 2 runs (15 atoms): 22 s (84 k-points, light settings) and 29 s (24 k-points, spin-polarised) on 4 vCPUs (AMD EPYC).", "r²SCAN single point, 2 runs (15 atoms): 13 s (84 k-points, spin-polarised, light settings) and 22 s (243 k-points) on 16 vCPUs (AMD EPYC).", "r²SCAN relaxation (15 atoms, 100 k-points, 6 steps): 21 s on 16 vCPUs (AMD EPYC).", "r²SCAN single point with band energies (15 atoms, 120 k-points, bands at 154 k-points): 23 s on 16 vCPUs (AMD EPYC).", "r²SCAN single point with density of states (15 atoms, 50 k-points, 400-point k-mesh for the density of states): 28 s on 16 vCPUs (AMD EPYC).", "r²SCAN+SOC single point with density of states (15 atoms, 50 k-points, 400-point k-mesh for the density of states): 76 s on 16 vCPUs (AMD EPYC).", "Together these used 53 vCPU-minutes."]}}